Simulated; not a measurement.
{"formula": "MoPd5Zn4", "space_group": "P4/mmm", "property": "magnetic ground state among collinear orders", "method": {"name": "r²SCAN", "program": "dft", "known_error": "On metals with no moment on V to Ni or in an f shell in our tests, it told rightly whether a magnet has a net moment or is an antiferromagnet in 4 of 7, gave moments to 7 of 18 that have no magnetic order, and made weak magnets' moments several times too large. Its competing phases and elements may have used any of our builds. Put on one zero, their energies agreed within 0.13 meV per atom in nine of ten, but about one magnetic run in fifty ended in another state."}, "notes": ["The moments are spins alone, and a site's is that within a sphere whose radius is about 0.4 of its atom's shortest bond."], "caution": "Some of these results are doubtful; see the notes after them.", "structure": {"cell": {"a": 2.821, "c": 17.729}, "sites": [["Mo", "1a", 0, 0, 0], ["Pd", "1d", 0.5, 0.5, 0.5], ["Pd", "2h", 0.5, 0.5, 0.1097], ["Pd", "2h", 0.5, 0.5, 0.305], ["Zn", "2g", 0, 0, 0.2076], ["Zn", "2g", 0, 0, 0.4025]], "relaxed_in": "r²SCAN", "starting_structure": "a calculated one from the Alexandria database"}, "values": {"magnetic_order": "antiferromagnetic", "kind_of_order_is_decided_in_this_method": true, "net_moment_μB_per_formula_unit": 0.0, "site_moments_μB": {"Mo": [0.59, -0.59]}, "list_of_orders": [{"order": "the ground state's order (spins opposed in all of the Mo–Mo pairs at 2.82 Å and none at 17.73 Å)", "energy_meV_per_magnetic_atom": -11.9}, {"order": "spins opposed in half of the Mo–Mo pairs at 2.82 Å and none at 17.73 Å (0.2 μB on Mo)", "energy_meV_per_magnetic_atom": -3.7}, {"order": "spins opposed in all of the Mo–Mo pairs at 2.82 Å and all at 17.73 Å", "energy_meV_per_magnetic_atom": -1.0}, {"order": "no moments", "energy_meV_per_magnetic_atom": 0}]}, "ground_state": {"method": "r²SCAN", "program": "dft", "energy_above_hull_meV_per_atom": 48}, "notes_on_the_results": {"notes": ["By their coarse meshes of k-points, the list's energies can be several meV off.", "Spins are opposed in all of the Mo–Mo pairs at 2.82 Å and in none at 3.99 Å. The spins form alternating (110) layers, 2.0 Å apart. Only some starts reach its moments, and DFT often gives such a metal moments that the real one lacks, so this one's may not be real.", "This is the lowest state found from nine collinear starts. The list's distances and energies, per Mo, are from rougher runs with fewer k-points, on the structure relaxed from parallel spins. With the full k-points, and relaxed only where that promised a gain, this state lies 4.9 meV per Mo below the state without moments. Relaxing this order promised next to no gain, so its structure is the one to which the parallel start relaxed."]}}